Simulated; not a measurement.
{"formula": "Li4Ga3Si3O12Cl", "space_group": "P-43n", "property": "electric field gradients and quadrupole couplings", "method": {"name": "r²SCAN", "program": "dft", "known_error": "In our tests on 74 crystals, 83 quadrupole couplings of various elements lay typically 10% from the measured ones, and within 25% four times in five, though small ones can be far off."}, "notes": ["The gradients are for atoms at rest. Vzz is the tensor's principal value of largest size. A coupling is the size of eQVzz/h, for the isotope's tabulated quadrupole moment Q (Stone, IAEA, INDC(NDS)-0833, 2021).", "The remaining notes are on the crystal's structure and ground state.", "The gap in r²SCAN is typically 20 to 30% too narrow, by our tests."], "caution": "Some of these results are doubtful; see the notes after them.", "structure": {"cell": {"a": 8.495}, "sites": [["Li", "8e", 0.171, 0.171, 0.171], ["Ga", "6c", 0.25, 0.5, 0], ["Si", "6d", 0.25, 0, 0.5], ["O", "24i", 0.0998, 0.3739, 0.6453], ["Cl", "2a", 0, 0, 0]], "relaxed_in": "r²SCAN", "starting_structure": "a calculated one from the Materials Project"}, "values": {"sites": {"Li": {"Vzz_1e21_V_per_m2": 0.024, "asymmetry": 0.0, "isotope": "7Li", "quadrupole_coupling_size_MHz": 0.024, "highest_NQR_line_MHz": 0.012}, "Ga": {"Vzz_1e21_V_per_m2": -1.09, "asymmetry": 0.0, "Vzz_axis": "along ⟨100⟩", "isotope": "69Ga", "quadrupole_coupling_size_MHz": 4.53, "highest_NQR_line_MHz": 2.26}, "Si": {"Vzz_1e21_V_per_m2": 0.47, "asymmetry": 0.0}, "O": {"Vzz_1e21_V_per_m2": 6.72, "asymmetry": 0.92, "isotope": "17O", "quadrupole_coupling_size_MHz": 4.16, "highest_NQR_line_MHz": 1.12}, "Cl": {"Vzz_1e21_V_per_m2": 0.0}}}, "ground_state": {"method": "r²SCAN", "program": "dft", "energy_above_hull_meV_per_atom": 5, "magnetic_order": "none"}, "notes_on_the_results": {"notes": ["Among the atoms of Ga, Vzz lies along 3 different directions.", "By Löwdin's projections, Ga's p orbital along the axis of Vzz holds 0.41 electrons, and the two across it 0.41 each on average. These counts move charge from anions to cations, so they compare only between sites with like neighbours, and to about 0.03 electron. In our tests an imbalance of under 0.2 electron followed the gradient poorly.", "Where the asymmetry is near 1, Vzz's sign and axis say little."]}, "run_times": {"this_property": ["r²SCAN single point with electric field gradients (46 atoms, 54 k-points): 40 s on 4 vCPUs (AMD EPYC).", "r²SCAN single point (46 atoms, 54 k-points): 51 s on 4 vCPUs (AMD EPYC).", "Together these used 6.1 vCPU-minutes."]}}